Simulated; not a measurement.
{"formula": "C30H18N4", "space_group": "P-1", "property": "refractive index and optical absorption", "method": {"name": "r²SCAN+rVV10 by independent particles, moved to HSE06's gap, without excitons, local fields, phonons or spin–orbit coupling", "program": "dft", "known_error": "In our tests on three crystals of molecules or rare-gas atoms the refractive index was 6 to 9% too high, partly because their relaxed cells are denser than the measured ones."}, "notes": ["Local fields, which are strong in a molecule or a molecular ion, would lower the index most along its bonds, and can halve the birefringence.", "The onsets rest on HSE06's gap, which is too narrow in such crystals, and leave out excitons, which lower a real edge and so take back much of that error, or reverse it. In our two tests, that gap lay 0.3 and 0.4 eV above the measured edge of absorption.", "Coordinates of k are in the reciprocal axes of the conventional cell."], "caution": "The crystal's structure or ground state is in some doubt; see the notes after the results.", "structure": {"cell": {"a": 6.616, "b": 8.92, "c": 9.233, "alpha": 105.47, "beta": 100.3, "gamma": 95.28}, "sites": [["C", "2i", 0.0109, 0.1464, 0.4753], ["C", "2i", 0.0346, 0.98, 0.652], ["C", "2i", 0.0478, 0.1348, 0.6294], ["C", "2i", 0.0683, 0.9539, 0.8071], ["C", "2i", 0.0953, 0.2748, 0.749], ["C", "2i", 0.1074, 0.4225, 0.7177], ["C", "2i", 0.1399, 0.2904, 0.9084], ["C", "2i", 0.3741, 0.7024, 0.1487], ["C", "2i", 0.3972, 0.8588, 0.1495], ["C", "2i", 0.3999, 0.6622, 0.2859], ["C", "2i", 0.451, 0.7791, 0.4273], ["C", "2i", 0.447, 0.9801, 0.2882], ["C", "2i", 0.4748, 0.94, 0.4291], ["C", "2i", 0.4792, 0.7427, 0.5705], ["C", "2i", 0.4711, 0.1422, 0.2932], ["H", "2i", 0.0448, -0.0039, 0.1286], ["H", "2i", 0.0186, 0.2626, 0.4588], ["H", "2i", 0.0536, 0.8285, 0.7956], ["H", "2i", 0.222, 1.0103, 0.8752], ["H", "2i", 0.3343, 0.6106, 0.0401], ["H", "2i", 0.3752, 0.8881, 0.0416], ["H", "2i", 0.3775, 0.5393, 0.2827], ["H", "2i", 0.4566, 0.6202, 0.5686], ["H", "2i", 0.4483, 0.1729, 0.186], ["N", "2i", 0.1193, 0.5446, 0.6956], ["N", "2i", 0.1811, 0.3153, 0.0409]], "relaxed_in": "r²SCAN+rVV10", "starting_structure": "a measured one from the Crystallography Open Database"}, "values": {"refractive_index_at_long_wavelengths": 2.22, "electronic_permittivity": 5.18, "refractive_index_at_589_nm": 2.9, "refractive_index_at_589_nm_by_polarisation": {"at 50° from b": 3.25, "at 35° from c": 2.14, "at 5° from a": 3.34}, "birefringence_at_long_wavelengths": 1.179, "birefringence_at_589_nm": 1.2, "abbe_number": null, "onset_of_direct_absorption_at_1_per_μm_eV": 1.16, "onset_above_band_gap_eV": 0.01, "onset_of_direct_absorption_at_10_per_μm_eV": 1.94, "direct_absorption_at_589_nm_per_μm": 48, "efficiency_of_an_ideal_solar_cell_0.5_μm_thick_by_direct_absorption_percent": 17.0}, "ground_state": {"method": "r²SCAN+rVV10", "program": "dft", "energy_above_hull_meV_per_atom": 251, "magnetic_order": "none"}, "notes_on_the_results": {"notes": ["Every transition is moved up by 0.42 eV, which makes the least direct gap 1.16 eV, as in HSE06. That is also its band gap, to within 0.02 eV.", "The transition across r²SCAN+rVV10's least direct gap, at the zone-boundary point k = (0.5, 0.5, −0.5), is weak: its Kane energy 2|p|²/m is 0.06 eV, as a mean over polarisations. The first transition at that point whose mean Kane energy is 1 eV or more lies 0.77 eV higher.", "Some polarisation reaches 1 per μm at 1.16 eV, and each has done so by 2.59 eV. But they don't all reach it at once until 4.50 eV.", "Up to 8 eV, the mean ε₂, smoothed by 0.1 eV, has 9 peaks, of which the lowest in energy and the most prominent are 0.82 at 1.2 eV, 14 at 2.0 eV, 6.2 at 3.1 eV and 5.1 at 6.4 eV.", "Light of 589 nm lies above the direct gap, so the index there is the real part of a complex one, which we haven't tested and which can change fast with the wavelength. The mean index doesn't rise from 656 nm to 486, where it is 3.46 and 1.15, so it has no Abbe number.", "The mean indices, the absorption, its onsets and the efficiency are from n and k averaged over the three principal polarisations, whose permittivities are the eigenvalues of the complex tensor. The electronic permittivity is the mean of those eigenvalues in the static limit, and so needn't be the mean index squared. At 589 nm the three polarisations have indices of 2.14, 3.28 and 3.28, and coefficients 4πk/λ of 0.07, 22 and 124 per μm. The principal polarisations aren't all linear here, so their indices differ from those of linear ones, which give the birefringence. The onsets that are given for single polarisations are for linear ones, which needn't be these. Where the polarisations differ much, a real film or powder can be far from their mean, depending on its grains' size and orientation. Strong transitions at lower photon energies push at least one polarisation's ε₁ near or below zero there. Local fields and those transitions' lifetimes would move and weaken that resonance, so the values at this wavelength are only rough.", "Sunlight (AM1.5G) offers 42.6 mA/cm² above the band gap of 1.15 eV, of which a film 500 nm thick on a mirror, with no reflection at its front, absorbs 22.1. With only the radiative loss of a perfect absorber with that gap, a film's efficiency would be 17.0%.", "At photon energies where a polarisation has a negative ε₁ and an ε₂ under 0.05, it reflects light and hardly absorbs it, so its k counts as zero in the absorption, the onsets and the efficiency. That holds for a uniform film, and for these smeared lines, which have no far tails. Lines with tails could absorb much of that light, and so could a film of very fine grains, unless all three ε₁ are negative. Counting that k would raise the efficiency from 17.0 to 19.1%.", "The remaining notes are on the crystal's structure and ground state.", "Its volume ends 8% smaller than in the measured structure from which it began. The calculation leaves out thermal and zero-point expansion.", "In our tests on crystals of molecules, so narrow a gap in r²SCAN+rVV10 was typically 25 to 40% narrower than HSE06's, which may itself be too narrow."]}, "run_times": {"this_property": ["HSE06 single point with band energies (52 atoms, 36 k-points, bands at 6 k-points): 41 s on 32 vCPUs (Intel Xeon).", "r²SCAN+rVV10 single point with independent-particle optics (52 atoms, 72 k-points, 204 bands, k·p interpolation between the k-points): 55 s on 16 vCPUs (Intel Xeon).", "r²SCAN+rVV10 single point with independent-particle optics (52 atoms, 72 k-points, 1 k-point for the optics, 62 empty bands): 45 s on 16 vCPUs (Intel Xeon).", "Together these used 49 vCPU-minutes."]}}